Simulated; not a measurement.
{"formula": "Ba2RuO4", "space_group": "I4/mmm", "property": "optical response and colour of a metal", "method": {"name": "r²SCAN", "program": "dft", "known_error": "In our tests on 21 metals, its reflectance near 633 nm missed the measured one by 4 percentage points in the median, but by 19 to 28 in copper, TiN and AuAl₂, and in an earlier test by 38 in VN."}, "notes": ["The spectrum is that of independent particles, without local fields or spin–orbit coupling. The free electrons' damping isn't calculated, but taken as 0.1 eV. The transitions between bands are smeared by 0.1 eV, and their lifetimes, which would smooth peaks and dips, are left out.", "A reflectance is a flat surface's at normal incidence, and the colour is that of its mirror reflection in daylight. They and ε are means over polarisations. The film is free-standing and has that mean ε, and the sunlight is AM1.5G. The sphere is far smaller than the wavelength, and a value for a range is a mean over photon energy.", "These are the figures of the magnetic order that is given, and can change much with that order. The plasma energy and colour can be far off if the moments are false.", "The lowest plasmon is taken as the first energy at which ε₁ rises through zero with an ε₂ under 2, or under 5 if that zero is sharp. The strongest peak of energy loss can lie far higher.", "The remaining notes are on the crystal's structure and ground state.", "Without a U, r²SCAN can turn an insulating oxide or halide with moments into a metal.", "r²SCAN can give a metal moments that are too large, or that the real one lacks, and can choose the wrong order."], "caution": "The crystal's structure or ground state is in some doubt; see the notes after the results.", "structure": {"cell": {"a": 4.002, "c": 13.385}, "sites": [["Ba", "4e", 0, 0, 0.3549], ["Ru", "2a", 0, 0, 0], ["O", "4c", 0, 0.5, 0], ["O", "4e", 0, 0, 0.1531]], "relaxed_in": "r²SCAN", "starting_structure": "a calculated one from the Materials Project"}, "values": {"unscreened_plasma_energy_of_free_electrons_eV": 2.43, "least_unscreened_plasma_energy_over_polarisations_eV": 0.54, "polarisation_of_plasmon_and_onset": "across c", "lowest_plasmon_eV": 1.25, "interband_onset_eV": null, "width_of_clear_window_above_plasmon_eV": 0.83, "reflectance_percent": {"450 nm": 19, "550 nm": 20, "633 nm": 16, "650 nm": 16}, "permittivity_at_633_nm": {"ε1": 5.6, "ε2": 0.66}, "interband_ε2": {"0.5 eV": 0.17, "0.75 eV": 0.04, "1 eV": 0.01, "1.25 eV": 0.01, "1.5 eV": 0.03, "2 eV": 0.63, "3 eV": 2.5, "5 eV": 2.5}, "colour_CIELAB": {"L*": 52, "a*": -7, "b*": 0, "C*": 7}, "sunlight_absorbed_by_an_opaque_piece_percent": 74, "daylight_through_a_10_nm_film_percent": 78, "width_of_hyperbolic_range_eV": 0.89, "absorption_of_a_small_sphere_in_water_um2_per_um3": {"400 to 700 nm": 7.0, "700 to 1350 nm": 12}, "mean_interband_ε2_from_800_to_2500_nm": 0.03}, "ground_state": {"method": "r²SCAN", "program": "dft", "energy_above_hull_meV_per_atom": 0, "magnetic_order": "ferromagnetic", "kind_of_order_is_decided_in_this_method": false}, "notes_on_the_results": {"notes": ["The free electrons' plasma energy is 2.43 eV (3.0 across c and 0.5 along c). The plasmon is given for light polarised across c, where the crystal conducts best. With the transitions between bands, the lowest plasmon lies at 1.25 eV, where that polarisation's ε₁ rises through zero and ε₂, with the free electrons' part, is 0.45. By axis, the lowest plasmons are: 1.25 eV across c and 7.22 eV (a zero at 0.21 eV is too damped) along c.", "Up to 8 eV, the mean ε₂ of the transitions between bands has local peaks of 3.3 at 2.6 eV, 3.5 at 3.5 eV and 6.8 at 6.2 eV. For light polarised across c, the ε₂ of the transitions between bands is already over 1 at 0.3 eV, the lowest energy that is looked at, so no onset is given. But it falls under 1 higher up. Counting only energies below 5 eV, it stays there longest from 0.35 eV, and that stretch ends at 2.08 eV. It stays under 1 from the plasmon up to 2.08 eV, which is a clear window of 0.83 eV.", "At 633 nm, depending on the polarisation, it reflects 14% across c and 22% along c, a contrast of 8 points.", "Between 0.5 and 5 eV, a small sphere of it in water absorbs with its most prominent peak at 1.00 eV, where its cross-section for each volume is 80 μm² per μm³ and ε is −3.4 + 0.87i for the polarisation that absorbs most. The sphere's plasmon needs ε₁ near −3.5 and a small ε₂.", "From 0.3 eV, the lowest energy that is looked at, to 1.19 eV the crystal is hyperbolic: ε₁ is negative for one polarisation and positive for another, and in both larger in size than ε₂. The loss matters least at 0.74 eV, where ε is −11 + 2.1i across c and 5.5 + 0.16i along c. Its upper end is set by the negative ε₁, and just beyond it ε is −0.49 + 0.50i across c.", "The remaining notes are on the crystal's structure and ground state.", "The magnetic order is undecided, since the lowest states are too close to rank with confidence.", "The ground state leaves out spin–orbit coupling, which is strong on Ru, and can change or remove the moments, and with them the order and any gap."]}, "run_times": {"this_property": ["r²SCAN single point with independent-particle optics (7 atoms, 1,600 k-points, 48 empty bands, spin-polarised): 7.3 min on 16 vCPUs (AMD EPYC)."]}}